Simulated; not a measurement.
{"formula": "MnAl5", "space_group": "Pmma", "property": "electric field gradients and quadrupole couplings", "method": {"name": "r²SCAN", "program": "dft", "known_error": "In our tests on 74 crystals, none a known magnet or with a U, 83 quadrupole couplings lay typically 10% from the measured ones, but small ones can be far off, and in four salts with nearly degenerate d orbitals Fe's Mössbauer splittings were mostly 1.6 to 3 times too large."}, "notes": ["The gradients are for atoms at rest. Vzz is the tensor's principal value of largest size. A coupling is the size of eQVzz/h, for the isotope's tabulated quadrupole moment Q (Stone, IAEA, INDC(NDS)-0833, 2021). A site's number counts its element's sites in the structure's order.", "The remaining notes are on the crystal's structure and ground state.", "r²SCAN can give a metal moments that are too large, or that the real one lacks, and can choose the wrong order."], "caution": "Some of these results are doubtful; see the notes after them.", "values": {"sites": {"Mn": {"Vzz_1e21_V_per_m2": -0.9, "asymmetry": 0.43, "isotope": "55Mn", "quadrupole_coupling_size_MHz": 7.16, "highest_NQR_line_MHz": 2.08}, "Al1": {"Vzz_1e21_V_per_m2": -3.9, "asymmetry": 0.21, "Vzz_axis": "towards a neighbouring Mn", "isotope": "27Al", "quadrupole_coupling_size_MHz": 13.8, "highest_NQR_line_MHz": 4.12}, "Al2": {"Vzz_1e21_V_per_m2": -2.33, "asymmetry": 0.15, "Vzz_axis": "along c (towards a neighbouring Mn)", "isotope": "27Al", "quadrupole_coupling_size_MHz": 8.26, "highest_NQR_line_MHz": 2.47}, "Al3": {"Vzz_1e21_V_per_m2": 0.64, "asymmetry": 0.7, "Vzz_axis": "along b (towards a neighbouring Al)", "isotope": "27Al", "quadrupole_coupling_size_MHz": 2.28, "highest_NQR_line_MHz": 0.635}, "Al4": {"Vzz_1e21_V_per_m2": -1.64, "asymmetry": 0.06, "isotope": "27Al", "quadrupole_coupling_size_MHz": 5.83, "highest_NQR_line_MHz": 1.75}}}, "structure": {"cell": {"a": 8.575, "b": 2.938, "c": 7.29}, "sites": [["Mn", "2e", 0.25, 0, 0.1801], ["Al", "2a", 0, 0, 0], ["Al", "2e", 0.25, 0, 0.5402], ["Al", "2f", 0.25, 0.5, 0.8737], ["Al", "4j", 0.0311, 0.5, 0.3221]], "relaxed_in": "r²SCAN", "starting_structure": "a calculated one from the Alexandria database"}, "ground_state": {"method": "r²SCAN", "program": "dft", "energy_above_hull_meV_per_atom": 86, "magnetic_order": "antiferromagnetic"}, "notes_on_the_results": {"notes": ["By Löwdin's projections, Al1's p orbital along the axis of Vzz holds 0.85 electrons, and the two across it 0.64 each on average; Al2's p orbital along the axis of Vzz holds 0.74 electrons, and the two across it 0.61 each on average; Al4's p orbital along the axis of Vzz holds 0.81 electrons, and the two across it 0.71 each on average. These counts move charge from anions to cations, so they compare only between sites with like neighbours, and to about 0.03 electron. In our tests such counts followed large changes of a gradient, but not always those of about 10%.", "At Mn, a coarser mesh of k-points may change the gradient by up to a quarter, or by 0.04 × 10²¹ V/m² where it is small.", "The gradients are those of the magnetic state, whose order, uneven filling of the orbitals or slight distortion can give a site a gradient or an asymmetry that the structure's symmetry forbids. Where it makes a site's atoms differ, the largest is given. Vzz runs from −3.90 to −3.73 at Al1 and from −1.64 to −1.41 at Al4. An NQR line leaves out the hyperfine field of that order, which would split it.", "The remaining notes are on the crystal's structure and ground state.", "In its magnetic order, a distortion shifts atoms by up to 0.01 Å, which is averaged out in the structure that is given."]}, "run_times": {"this_property": ["r²SCAN single point with electric field gradients, 2 runs (24 atoms, spin-polarised): 45 s (240 k-points) and 73 s (504 k-points) on 16 vCPUs (Intel Xeon).", "r²SCAN single point (24 atoms, 288 k-points, spin-polarised): 60 s on 16 vCPUs (Intel Xeon).", "Together these used 47 vCPU-minutes."]}}